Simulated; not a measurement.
{"what": "The passage of one Mg atom through graphene with a six-atom hole (one ring).", "series": ["Metals through graphene with a six-atom hole (one ring) (the metal changes)", "Mg through openings in graphene (the opening changes)", "Mg through sheets with a six-atom hole (one ring) (the sheet changes)"], "method": "Plane-wave PAW DFT in our DFT code, with a smooth cutoff about 390 eV, Gaussian smearing of 0.05 eV, a dipole correction and a search for lower electronic states at each minimum and top. Structures, and every value that names no other method, are from r²SCAN+rVV10 on a shifted 2×2 k-mesh, at its own lattice constant. The values of HSE06+rVV10, rev-vdW-DF2, RPBE are single points at those structures, and not their own minima or saddles. HSE06's rVV10 has our DFT code's own fitted damping. RPBE has no dispersion. Each value under energies includes the change that r²SCAN+rVV10 gave on a shifted 4×4 k-mesh. The periodic cell is neutral, with one guest, and the sheet free-standing, with no substrate, metal film or field. Energies are static, with no zero-point or thermal terms, and with collinear spin and no spin–orbit coupling.", "search": "The learned potential PET-MAD-S 1.6 proposed the structures: it dropped the atom on up to ten spots of each face (or of one, where they're alike) and put it at 16 random places in the sheet, all within 3.4 Å of the defect's middle. The minima and tops given here were then relaxed in r²SCAN+rVV10, with every atom free and the cell fixed, the tops by a climbing elastic band. The atom was also dropped into the widest channel in r²SCAN+rVV10 itself. The path is the lowest over all those hops, which may be joined through copies by symmetry. Hops that looked far lower than the highest weren't climbed. No path was tried on which the atom stays behind in place of one of the sheet's, so a lower route may exist. The landings and the path were chosen on the coarser k-mesh. In choosing the deepest minimum, one more within 0.15 eV of the lowest was also compared on the finer one.", "lab_check": "The barriers are unchecked, as we found no measured one for a metal's passage through a known opening. Against related measurements, mostly on supported sheets or bulk crystals, r²SCAN+rVV10 missed two of our marks. Taking a top under the free atom's energy plus 0.3 eV as passable, it gave 4 of 5 reported outcomes (3 of them inferred with DFT's help), but not the only one that was blocked, Au at bilayer silica. For K on graphene it gave a binding 46% (0.46 eV) stronger, and a height just over 7% lower, than those on graphite, against marks of 25% and 7%. It met our marks on 6 bond lengths in graphene's holes (1.2% off on average; 4 are EXAFS fits of N-doped carbon powders) and on adatoms' sites and magnetism (5 of 6 right, but not Co's site).", "known_errors": "The search can miss a lower path or minimum. A second one, with other random starts and twice the effort, moved 5 of 58 random cases' barriers by over 0.1 eV: one down by 0.4 eV (53%), and four up by 8 to 14%. Another learned potential led DFT to a barrier over 0.1 eV lower in 2 of 27 (by 4 to 5%), and to such a deeper minimum in 1 of 28 (by 7% of its binding). Cells about twice as large moved 10 barriers by 0.05 eV on average (1.5% of their mean, but 45% of the smallest), and their binding energies by up to 7%, though the cases that depend most on the k-mesh weren't among them. In 4 cases VASP, on the same structures, differed by up to 0.02 eV in the barrier (at most 8%) and up to 0.13 eV in the binding energy (29% of that one).", "definitions": "A minimum counts if the guest has pulled none of the sheet's atoms from its place and lies within 4.2 Å of the defect's axis, or else only where no other was found. A landing is the lowest such one that an atom dropped from that side relaxed into, which can lie within the sheet, or at which the proposed paths stopped at over 0.5 Å from the middle on that side, if the way from there has the same top. A barrier is the path's top over that landing, so it leaves out the energy to get away again afterwards. The binding energy is the free atom's and the empty sheet's, less that of the deepest minimum that counts, which needn't lie on the path. A height is over the sheet's middle plane, as that lies about the atom. The solid metal is hcp Mg.", "empty_sheet": {"cell": "C66", "unstrained_lattice_constant_A": 2.455, "faces_are_alike": true, "widest_straight_channel_radius_to_the_nuclei_A": 2.92, "buckling_A": 0.0, "cell_moment_muB": {"r²SCAN+rVV10": 0.0, "HSE06+rVV10": 0.0, "rev-vdW-DF2": 0.0, "RPBE": 0.0}, "work_function_of_the_upper_face_eV": 4.36, "about": "This is the lowest form that was found from starts near the plain cut. One whose atoms have hopped to other sites could be lower.", "largest_move_as_the_opening_relaxed_A": 0.09}, "free_atom_moment_muB": {"r²SCAN+rVV10": 0.0, "HSE06+rVV10": 0.0, "rev-vdW-DF2": 0.0, "RPBE": 0.0}, "outcome": "From above the atom relaxes as far as it does from below, so no barrier was found on the way in. What holds it back is the depth of its minimum. In r²SCAN+rVV10 the opening holds the atom 4.5 eV more tightly than the perfect sheet does, so getting away costs more than passing.", "energies": {"barrier_from_above_eV": {"r²SCAN+rVV10": 0.0}, "binding_energy_eV": {"r²SCAN+rVV10": 4.59, "HSE06+rVV10": 4.62, "rev-vdW-DF2": 4.76, "RPBE": 4.3}, "deepest_minimum_over_the_solid_metal_eV": {"r²SCAN+rVV10": -2.78}, "deepest_minimum_over_an_adatom_on_the_perfect_sheet_eV": {"r²SCAN+rVV10": -4.45, "HSE06+rVV10": -4.45, "rev-vdW-DF2": -4.61, "RPBE": -4.35}}, "agreement": {"binding_energy": "The 4 functionals span 0.46 eV (10% of r²SCAN+rVV10's value), and agree on the sign."}, "landing_from_above": {"height_A": -0.0, "nearest_neighbours_A": {"C": [2.13, 2.13]}, "guest_hirshfeld_moment_muB": 0.0, "guest_bader_charge_e": 1.61, "largest_move_of_a_sheet_atom_A": 0.1, "cell_moment_muB": {"r²SCAN+rVV10": 0.0, "HSE06+rVV10": 0.0, "rev-vdW-DF2": 0.0, "RPBE": 0.0}, "work_function_of_the_upper_face_eV": 4.33}, "structures": {"about": "Cartesian positions in Å, from r²SCAN+rVV10, of the guest and of 24 of the sheet's atoms about its way.", "cell": [[14.728, 0.0, 0.0], [-7.364, 12.755, 0.0], [0.0, 0.0, 14.0]], "empty": ["C -1.22 3.55 0.00", "C 0.00 2.92 0.00", "C -1.23 4.97 0.00", "C 2.46 -2.83 0.00", "C 2.53 -1.46 0.00", "C 2.53 1.46 0.00", "C 3.68 0.71 0.00", "C 1.22 3.55 0.00", "C 2.46 2.83 0.00", "C 3.68 -0.71 0.00", "C -3.69 -3.55 0.00", "C -4.92 -1.42 0.00", "C -4.92 1.42 0.00", "C -3.68 0.71 0.00", "C -1.23 -4.97 0.00", "C -2.46 -2.83 0.00", "C -1.22 -3.55 0.00", "C -3.68 -0.71 0.00", "C -2.53 -1.46 0.00", "C -2.53 1.46 0.00", "C -3.69 3.55 0.00", "C -2.46 2.83 0.00", "C 0.00 -2.92 0.00", "C 1.22 -3.55 0.00"], "landing_from_above": ["Mg -0.86 0.00 0.00", "C -1.24 3.54 0.00", "C -0.01 2.91 -0.01", "C -1.23 4.97 0.00", "C 2.45 -2.83 0.02", "C 2.53 -1.46 0.02", "C 2.53 1.46 0.00", "C 3.68 0.71 0.01", "C 1.21 3.54 -0.01", "C 2.45 2.83 -0.01", "C 3.68 -0.71 0.02", "C -3.69 -3.54 -0.01", "C -4.90 -1.42 0.00", "C -4.90 1.42 0.00", "C -3.66 0.73 -0.01", "C -1.23 -4.97 0.00", "C -2.47 -2.82 -0.01", "C -1.24 -3.54 0.00", "C -3.66 -0.73 -0.01", "C -2.44 -1.43 0.00", "C -2.44 1.43 -0.01", "C -3.69 3.54 0.00", "C -2.47 2.82 0.00", "C -0.01 -2.91 0.01", "C 1.21 -3.54 0.02"]}, "run_times": ["relaxation with r²SCAN+rVV10 in our DFT code (2 atoms): 4 s on 8 vCPUs (AMD EPYC).", "starting structures, relaxed by the learned potential PET-MAD-S 1.6 (66 atoms): 50 s on 4 vCPUs (AMD EPYC).", "r²SCAN+rVV10 relaxations in our DFT code, with searches for lower electronic states, 24 runs (66 to 67 atoms): 136 to 428 s each on 16 vCPUs (AMD EPYC, Intel Xeon).", "a search for resting places and paths, by the learned potential PET-MAD-S 1.6 (67 atoms): 76 s on 8 vCPUs (Intel Xeon).", "single points in our DFT code, with searches for lower electronic states, by r²SCAN+rVV10, rev-vdW-DF2, RPBE, 4 runs (1 to 67 atoms): 50 to 671 s each on 16 vCPUs (AMD EPYC, AMD EPYC 9755, Intel Xeon 6975P-C).", "HSE06+rVV10 single point in our DFT code, started from r²SCAN+rVV10's, with searches for lower electronic states, 3 runs (1 to 67 atoms): 14 to 26 s each on one H200.", "r²SCAN+rVV10 relaxation of the solid metal in our DFT code (2 atoms): 16 s on 8 vCPUs (AMD EPYC)."]}